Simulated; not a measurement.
{"formula": "La8Co2Ni", "space_group": "Cm", "property": "Bader charges", "method": {"name": "r²SCAN, with Bader's analysis of the density", "program": "our DFT code", "known_error": "In our tests on over 100 crystals, our DFT code's and VASP's mean charges of an element differed by 0.01 e in the median, and by about 0.3 e at most, in perchlorates, where our DFT code's match a calculation with all the electrons."}, "notes": ["Sites are numbered by element in the order of the structure's list, and are given only where an element's atoms differ by 0.05 e or more.", "A Bader charge is not an oxidation state: in a salt it's usually smaller, and in an alloy it also counts how the atoms share the space.", "Our own script averages the atoms' charges, and gives any maximum of the density on a bond between two like atoms of a non-metal or metalloid to those atoms.", "Electrons between the atoms, as in an electride, count as an atom's unless the density has a maximum there.", "The remaining notes are on the crystal's structure and ground state.", "r²SCAN puts the magnetic metals Cr, Fe and Co too low in energy beside many of their compounds, so one that has been made can seem unstable, most of all where that element is among its competing phases."], "structure": {"cell": {"a": 9.017, "b": 11.434, "c": 6.779, "beta": 109.63}, "sites": [["La", "2a", 0, 0, 0], ["La", "2a", 0.2625, 0, 0.5404], ["La", "4b", 0.128, 0.3192, 0.7448], ["La", "4b", 0.331, 0.3541, 0.3964], ["La", "4b", 0.4218, 0.1477, 0.1107], ["Co", "4b", 0.1341, 0.1904, 0.2779], ["Ni", "2a", 0.6376, 0, -0.0096]], "relaxed_in": "r²SCAN", "starting_structure": "a calculated one from the Alexandria database"}, "values": {"mean_charges_e": {"La": 0.61, "Co": -1.64, "Ni": -1.6}, "charges_of_unlike_sites_e": {"La1": 0.91, "La2": 0.8, "La3": 0.52, "La4": 0.52, "La5": 0.56}, "mean_basin_volumes_Å3": {"La": 31.5, "Co": 25.9, "Ni": 25.5}}, "ground_state": {"method": "r²SCAN", "program": "our DFT code", "energy_above_hull_meV_per_atom": 106, "magnetic_order": "none"}, "run_times": {"this_property": ["Our DFT code, r²SCAN single point with Bader charges (11 atoms, 288 k-points): 59 s on 16 vCPUs (Intel Xeon)."]}}